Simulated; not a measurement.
{"reaction": "[BaEt2]2 → 2 BaEt2", "what": "Splitting the dimer of diethylbarium, in the gas", "ligands": {"Et": "ethyl"}, "about": "Each species is calculated as one uncharged molecule in vacuum, in its lowest form found, whatever its form in a real solid, liquid or vapour. Molecules are chosen to fill series, and some have never been made.", "series": ["Splitting the dimer of MEt2, in the gas", "Splitting the dimer of BaZ2, in the gas"], "method": {"program": "The DFT code, in Gaussian basis sets, with all electrons and scalar relativity (X2C).", "structures": "Shapes, conformers and spins were searched with the learned potential OrbMol-v2. The lowest few of each spin were then relaxed in PBE0-D3(BJ), which also gave the harmonic vibrations. That used x2c-TZVPPall on C and H, and the energies' basis on other atoms.", "energies": "Single points on those structures, each with a search for lower electronic states, in x2c-TZVPPall (quadruple zeta from K on) with added diffuse functions, and with no counterpoise correction. Open shells are unrestricted, and so is a singlet where that lowers it. Each species has the spin that is lowest in ωB97M-V, which is the main method. ωB97M(2) is a double hybrid.", "CCSD(T)": "On restricted Hartree–Fock orbitals, in x2c-TZVPPall, plus MP2's change on going to x2c-QZVPPall with added diffuse functions. Hf to Hg instead have cc-pwCVTZ-PP and cc-pwCVQZ-PP, with core potentials. The valence is correlated, with any shells just under it, and the rest is frozen. It isn't extrapolated to a complete basis.", "thermal_terms": "An ideal gas at 1 bar, of rigid rotors with PBE0-D3(BJ)'s unscaled harmonic vibrations. The entropy of modes under about 100 cm⁻¹ is damped by Grimme's formula. Only one conformer counts, so entropies and free energies of floppy molecules are rough. All the methods share these terms, and the spin–orbit shift.", "charges_and_bond_orders": "Intrinsic charges and spin populations come from the DFT code's own form of intrinsic atomic orbitals, and bond orders are Wiberg–Mayer indices in similar orbitals.", "spin_orbit_coupling": "Its shift is that of self-consistent two-component PBE0, in a triple-zeta basis with spin–orbit core potentials on heavy atoms. A light degenerate radical has its first-order lowering instead, and a free F, Cl or Br atom has its hydride's shift plus that lowering (an atom's from the DFT code's built-in PBE atom)."}, "check_against_measurements": "This reaction counts as unchecked, as the check had too few cases like it. On 20 measured enthalpies of splitting dimers (halides of Li, Na, K, Al, Ga, In, Sn and Fe, and Al2Me6), ωB97M-V is off by a mean of 5 kJ/mol (3.1%), and passes the marks that were set beforehand.", "check_of_the_search": "Of 139 random reactions that were searched again, with 2.5 times the effort and other random starts, 0 of 263 species and 2 of 32 saddles came out over 4 kJ/mol lower. The largest fall in a barrier was 41 kJ/mol (13%). The reaction enthalpies moved by a mean of 0.1 kJ/mol (0.04%). That leaves out 1 whose repeat hadn't ended.", "products_less_reactants": {"enthalpy_at_298_K_kJ_per_mol": {"ωB97M-V": 216.0, "PBE0-D3(BJ)": 196.6, "r²SCAN-D4": 196.9, "ωB97M(2)": 218.4, "CCSD(T)": 214.6}, "agreement": "The 5 values agree on its sign. They span 22 kJ/mol, or 10% of ωB97M-V's.", "its_parts_kJ_per_mol": {"ωB97M-V electronic energy": 225.2, "spin–orbit shift": 0.1, "PBE0-D3(BJ) zero-point energy": -11.3, "heating to 298 K": 2.1}, "PBE0-D3(BJ)_entropy_at_298_K_J_per_mol_K": 211, "ωB97M-V_Gibbs_energy_at_1_bar_kJ_per_mol": {"298 K": 153, "500 K": 112, "700 K": 72}, "D3(BJ)_dispersion's_part_of_PBE0's_value_kJ_per_mol": 31.5}, "ceilings_on_the_rate": {"method": "A rough ceiling, as no path was searched: the equilibrium constant, times the rate at which the two products would rejoin if every collision of hard spheres 5 Å across did so, and at most kT/h. A barrier to rejoining, a change of spin or the need to line up makes the real rate lower, perhaps by powers of ten. It's the forward rate alone, in the high-pressure limit, so a small molecule at a reactor's pressure can be far slower, and a surface far faster. The rates aren't checked against measurements, and an error of 10 kJ/mol changes one 8-fold at 300 °C. The methods share their entropies, whose error can be tenfold too, and isn't in the spread.", "200 °C": {"log10_of_the_rate_per_s": {"ωB97M-V": -3.7, "PBE0-D3(BJ)": -1.5, "r²SCAN-D4": -1.6, "ωB97M(2)": -3.9, "CCSD(T)": -3.5}, "spread_across_methods_in_powers_of_ten": 2.4, "in_ωB97M-V": {"set_by": "the products' parting", "ΔH_kJ_per_mol": 214, "log10_of_the_prefactor_of_exp(−ΔH/RT)_per_s": 20.0}}, "300 °C": {"log10_of_the_rate_per_s": {"ωB97M-V": 0.4, "PBE0-D3(BJ)": 2.1, "r²SCAN-D4": 2.1, "ωB97M(2)": 0.2, "CCSD(T)": 0.5}, "spread_across_methods_in_powers_of_ten": 2.0, "in_ωB97M-V": {"set_by": "the products' parting", "ΔH_kJ_per_mol": 213, "log10_of_the_prefactor_of_exp(−ΔH/RT)_per_s": 19.8}}, "400 °C": {"log10_of_the_rate_per_s": {"ωB97M-V": 3.2, "PBE0-D3(BJ)": 4.7, "r²SCAN-D4": 4.7, "ωB97M(2)": 3.0, "CCSD(T)": 3.3}, "spread_across_methods_in_powers_of_ten": 1.7, "in_ωB97M-V": {"set_by": "the products' parting", "ΔH_kJ_per_mol": 212, "log10_of_the_prefactor_of_exp(−ΔH/RT)_per_s": 19.7}}}, "species": [{"species": "[BaEt2]2", "name": "diethylbarium dimer", "formula": "C8H20Ba2", "spin": "singlet", "starts_relaxed": {"by the learned potential": 72, "by DFT, until clearly higher": 4}, "in_PBE0-D3(BJ)": {"bonds_to_the_centre": [{"ligand": "Et", "count": 1, "binds": "bridging", "distances_Å": {"Ba–C": [2.766, 2.88]}, "sum_of_those_bonds'_orders": 0.4, "ligand's_intrinsic_charge_e": -0.93}, {"ligand": "Et", "count": 1, "binds": "bridging", "distances_Å": {"Ba–C": [2.788, 2.84]}, "sum_of_those_bonds'_orders": 0.4, "ligand's_intrinsic_charge_e": -0.93}, {"ligand": "Et", "count": 1, "binds": "bridging", "distances_Å": {"Ba–C": [2.804, 2.845]}, "sum_of_those_bonds'_orders": 0.41, "ligand's_intrinsic_charge_e": -0.93}, {"ligand": "Et", "count": 1, "binds": "bridging", "distances_Å": {"Ba–C": [2.78, 2.864]}, "sum_of_those_bonds'_orders": 0.4, "ligand's_intrinsic_charge_e": -0.93}], "angles_degrees": {"C–Ba–C": [72, 111, 115]}, "distance_between_the_centres_Å": 3.089, "bond_order_between_the_centres": 0.07, "centre's_charge_e": {"intrinsic": 1.87, "Bader": 1.39}, "dipole_moment_D": 0.43, "highest_filled_level_eV": -4.32, "orbital_gap_eV": 3.51, "zero_point_energy_kJ_per_mol": 653.5, "entropy_at_298_K_J_per_mol_K": 603, "strongest_harmonic_infrared_bands_[cm⁻¹,km/mol]": [[2934, 116], [2943, 191], [2949, 164], [3003, 239], [3008, 505]], "atoms_Å": "Ba 0.000 0.000 0.000; C 1.754 -2.474 -0.351; C 1.224 -1.985 -1.690; H 2.388 -3.370 -0.383; H 0.940 -2.737 0.346; H 2.370 -1.708 0.149; H 2.093 -1.838 -2.356; H 0.618 -2.783 -2.146; C -2.456 -1.465 -3.031; C -1.990 -1.057 -1.642; H -3.382 -2.054 -3.073; H -1.706 -2.084 -3.552; H -2.652 -0.591 -3.673; H -1.881 -1.974 -1.038; H -2.785 -0.463 -1.166; Ba 0.142 0.147 -3.083; C 2.321 2.020 -0.065; C 2.124 1.232 -1.355; H 1.447 2.650 0.163; H 3.183 2.700 -0.046; H 2.473 1.361 0.806; H 2.107 1.965 -2.182; H 3.005 0.599 -1.532; C -1.779 2.491 -0.266; C -1.088 2.131 -1.574; H -2.442 3.365 -0.300; H -2.416 1.669 0.101; H -1.057 2.718 0.534; H -1.871 2.046 -2.349; H -0.444 2.970 -1.881"}}, {"species": "BaEt2", "name": "diethylbarium", "formula": "C4H10Ba", "spin": "singlet", "starts_relaxed": {"by the learned potential": 32, "by DFT, until clearly higher": 3}, "in_PBE0-D3(BJ)": {"bonds_to_the_centre": [{"ligand": "Et", "count": 2, "distances_Å": {"Ba–C": 2.594}, "bond_order": 0.43, "relaxed_force_constant_N_per_m": 96, "ligand's_intrinsic_charge_e": -0.93}], "angles_degrees": {"C–Ba–C": [111]}, "centre's_charge_e": {"intrinsic": 1.86, "Bader": 1.38}, "dipole_moment_D": 5.54, "highest_filled_level_eV": -4.56, "orbital_gap_eV": 3.42, "zero_point_energy_kJ_per_mol": 321.1, "entropy_at_298_K_J_per_mol_K": 407, "strongest_harmonic_infrared_bands_[cm⁻¹,km/mol]": [[326, 72], [2764, 250], [3004, 127], [3018, 119], [3095, 93]], "atoms_Å": "Ba 0.000 0.000 0.000; C 0.935 -1.987 -2.064; C 1.937 -1.168 -1.270; H 1.235 -2.274 -3.080; H 0.666 -2.913 -1.545; H -0.041 -1.462 -2.234; H 2.656 -1.817 -0.764; H 2.502 -0.495 -1.928; C -1.685 -2.185 1.218; C -0.730 -1.373 2.077; H -2.591 -2.555 1.712; H -1.191 -3.057 0.777; H -2.095 -1.618 0.343; H -0.041 -2.027 2.616; H -1.279 -0.782 2.821"}}], "notes_on_the_results": {"remarks": ["The dimer is bridged by 4 Et."]}, "run_times": ["search over shapes, conformers and spins, with the learned potential OrbMol-v2, 2 runs (15 to 30 atoms): 86 to 739 s each on 4 vCPUs (AMD EPYC).", "PBE0-D3(BJ) relaxations and vibrations, in the DFT code (30 atoms): 868 s on 16 vCPUs (Intel Xeon).", "single points in four functionals, with PBE0's charges and bond orders, in the DFT code (30 atoms): 267 s on 16 vCPUs (AMD EPYC).", "PBE0-D3(BJ) relaxations and vibrations, in the DFT code (15 atoms): 214 s on 8 vCPUs (AMD EPYC).", "single points in four functionals, with PBE0's charges and bond orders, in the DFT code (15 atoms): 212 s on 8 vCPUs (AMD EPYC).", "PBE0 single points without and with spin–orbit coupling, in the DFT code (30 atoms): 18 s on 16 vCPUs (AMD EPYC).", "CCSD(T) in a triple-zeta basis, and MP2 in a quadruple-zeta one, in the DFT code (30 atoms): 65 s on one H200.", "PBE0 single points without and with spin–orbit coupling, in the DFT code (15 atoms): 18 s on 4 vCPUs (AMD EPYC).", "CCSD(T) in a triple-zeta basis, and MP2 in a quadruple-zeta one, in the DFT code (15 atoms): 95 s on 16 vCPUs (AMD EPYC)."]}